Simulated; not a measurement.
{"formula": "Sr2AlTaO6", "space_group": "P4/mmm", "property": "relaxed structure and formation energy", "method": {"name": "r²SCAN", "program": "dft", "known_error": "On oxides and halides in our tests, it missed measured formation enthalpies by 0.07 eV per atom and volumes by 1% on average. Its competing phases and elements may have used any of our builds. Put on one zero, their energies agreed within 0.13 meV per atom in nine of ten, but about one magnetic run in fifty ended in another state."}, "notes": ["A learned potential took the relaxation's first steps, and DFT finished it. No distortion of lower symmetry was looked for, except any that an order of spins or orbitals brings, so the crystal may be unstable against one.", "The values with spin–orbit coupling rest on a further run, with no atom moved. All the others leave it out.", "The hull is built from a list of measured and predicted phases of these elements, in the same method. Most of those were relaxed by a learned potential and then loosely by DFT, which in a few left the potential's cell as it was.", "In our tests the cohesive energies of 22 transition metals missed by 0.4 eV per atom on average, and a compound carries its elements' errors in proportion.", "A label such as O1 counts that element's sites, in the structure's order.", "The formation energy is relative to fcc Sr (ferromagnetic in r²SCAN, unlike the real metal; the moments lower that metal by about 8 meV per Sr atom), fcc Al, bcc Ta and O₂ molecules.", "The relaxed crystal is itself among the listed phases, one from the Materials Project.", "The gap in r²SCAN is typically 20 to 30% too narrow, by our tests."], "values": {"formation_energy_eV_per_atom": -3.313, "energy_above_hull_meV_per_atom": 59, "cohesive_energy_eV_per_atom": 6.53, "band_gap_eV": 1.49, "gap_is_direct": false, "least_direct_gap_eV": 2.11, "density_g_per_cm3": 6.61, "volume_Å3_per_atom": 12.04, "magnetic_order": "none", "formation_energy_with_spin_orbit_eV_per_atom": -3.312, "band_gap_with_spin_orbit_eV": 1.48, "least_direct_gap_with_spin_orbit_eV": 2.08, "dimensions_of_bonding": 3, "is_polar": false, "nearest_neighbours_Å": {"Al–O": 1.95, "Ta–O": 1.96, "Sr–O": 2.59}, "neighbours": {"Sr": "12 O (4 at 2.59, 4 at 2.79 and 4 at 2.96 Å) [SrO₁₂ cuboctahedron]", "Al": "6 O (2 at 1.95 and 4 at 1.96 Å) [AlO₆ octahedron]", "Ta": "6 O at 1.96 Å [TaO₆ octahedron]", "O1": "2 Ta at 1.96 Å (180° apart) and 4 Sr at 2.96 Å", "O2": "2 Al at 1.96 Å (180° apart) and 4 Sr at 2.59 Å", "O3": "1 Al at 1.95 Å, 1 Ta at 1.96 Å (Al–O–Ta 180°) and 4 Sr at 2.79 Å"}, "shortest_distances_of_other_pairs_Å": {"Sr–Al": 3.25, "Sr–Sr": 3.38, "Sr–Ta": 3.55, "Al–Ta": 3.9, "Al–Al": 3.93, "Ta–Ta": 3.93}, "lowest_mixture_of_other_formulas": [{"formula": "Sr5Ta4O15", "space_group": "P-3c1", "share_of_atoms": 0.533, "formation_energy_eV_per_atom": -3.329, "structure_is_from": "the Materials Project"}, {"formula": "SrAl2O4", "space_group": "P2_1", "share_of_atoms": 0.311, "formation_energy_eV_per_atom": -3.323, "structure_is_from": "the Materials Project"}, {"formula": "Sr4AlTaO8", "space_group": "Cmmm", "share_of_atoms": 0.156, "formation_energy_eV_per_atom": -3.265, "structure_is_by_analogy": true}], "energy_above_that_mixture_meV_per_atom": 4}, "structure": {"cell": {"a": 3.927, "c": 7.808}, "sites": [["Sr", "2g", 0, 0, 0.2163], ["Al", "1c", 0.5, 0.5, 0], ["Ta", "1d", 0.5, 0.5, 0.5], ["O", "2e", 0, 0.5, 0.5], ["O", "2f", 0, 0.5, 0], ["O", "2h", 0.5, 0.5, 0.2493]], "relaxed_in": "r²SCAN", "before_relaxation": {"source": "a calculated one from the Alexandria database", "space_group": "P4/mmm", "cell": {"a": 3.964, "c": 7.89}, "sites": [["Sr", "2g", 0, 0, 0.2158], ["Al", "1c", 0.5, 0.5, 0], ["Ta", "1d", 0.5, 0.5, 0.5], ["O", "2e", 0, 0.5, 0.5], ["O", "2f", 0, 0.5, 0], ["O", "2h", 0.5, 0.5, 0.2494]]}}, "notes_on_the_results": {"notes": ["Through its 12 O, Sr shares faces with 6 Sr, 4 Al and 4 Ta, and corners with 12 Sr. Through its 6 O, Al shares faces with 8 Sr, and corners with 4 Al (Al–O–Al 180°) and 2 Ta. Through its 6 O, Ta shares faces with 8 Sr, and corners with 2 Al and 4 Ta (Ta–O–Ta 180°).", "The crystal lies 59 meV per atom above another structure of this formula, one from the Materials Project in space group Fm-3m. That structure has a formation energy of −3.372 eV per atom and 11.8 Å³ per atom, and is listed with 10 atoms in its primitive cell. On its own mesh of k-points, that structure's gap is 4.2 eV in r²SCAN.", "No moments survive from a start with parallel spins.", "The band gap is indirect, from M to Γ. The least direct gap lies at Γ."]}, "run_times": {"relaxation_and_ground_state": ["The learned potential PET-MAD, first guess at the structure, which DFT may not use (10 atoms): 11 s on 4 vCPUs (AMD EPYC).", "r²SCAN single point, 3 runs (10 atoms): from 6 s (75 k-points) to 9 s (294 k-points) on 4 vCPUs (AMD EPYC), summing to 23 s.", "r²SCAN relaxation (10 atoms, 64 k-points, 5 steps): 9 s on 4 vCPUs (AMD EPYC).", "r²SCAN single point with band energies, 4 runs (10 atoms, 64 k-points): from 6 s (bands at 5 k-points) to 10 s (bands at 71 k-points) on 4 vCPUs (AMD EPYC), summing to 30 s.", "r²SCAN+SOC single point with band energies (10 atoms, 75 k-points, bands at 12 k-points): 13 s on 4 vCPUs (AMD EPYC).", "Together these used 5.7 vCPU-minutes."]}}